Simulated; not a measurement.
{"formula": "ZnGeAs2", "space_group": "I-42d", "property": "self-trapping of a carrier as a small polaron", "of": {"carrier": "electron"}, "method": {"name": "r²SCAN supercell at one k-point, searched from several distortions in PBEsol, with the carrier's self-interaction avoided by taking its energy from an orbital of the distorted, neutral cell and its forces from a run with a twentieth of it", "program": "VASP 6.6.1, with our DFT code for the permittivities", "known_error": "In 34 cases in oxides and halides, of which only three were free holes, it agreed with measurement on whether a carrier traps itself."}, "notes": ["A starting distortion around a single atom was calculated for Ge and Zn, and for no other element."], "caution": "The crystal's structure or ground state is in some doubt; see the notes after the results.", "structure": {"cell": {"a": 5.672, "c": 11.203}, "sites": [["Zn", "4a", 0, 0, 0], ["Ge", "4b", 0, 0, 0.5], ["As", "8d", 0.2509, 0.25, 0.125]], "relaxed_in": "r²SCAN", "starting_structure": "a measured one from the Crystallography Open Database"}, "values": {"trapping_energy_eV": 0.0}, "ground_state": {"method": "r²SCAN", "program": "our DFT code", "energy_above_hull_meV_per_atom": 0, "magnetic_order": "none"}, "notes_on_the_results": {"notes": ["The supercell has 48 atoms, and its images lie 10.6 Å apart. In that cell, at one k-point, VASP relaxed three starting distortions with PBEsol, in which none bound the electron, and then the likeliest of them with r²SCAN. In r²SCAN, at that k-point, the undistorted cell's lowest empty orbital is 54% on As, 34% on Ge and 12% on Zn, counting only what lies within spheres about the atoms, which would miss much of it if it is s-like.", "No self-trapped electron was found. From the likeliest starting structure it spread through the cell in both functionals, even when the forces that it exerts on the atoms were artificially increased. So the trapping energy is given as 0. A large polaron, wider than the cell, isn't ruled out.", "The remaining notes are on the crystal's structure and ground state.", "Only estimates put some other structures of this formula higher, so one may still be lower. They rest partly on a stored DFT result in our DFT code's r²SCAN+rVV10, shifted by a fit to the scale of our DFT code's r²SCAN, and partly on a structure that a learned potential relaxed, and DFT didn't.", "At its size, the gap in r²SCAN is typically 20 to 40% too narrow, by our tests, and can be under half the real one."]}, "run_times": {"this_property": ["Our DFT code, r²SCAN single point (8 atoms, 75 k-points): 9 s on 4 vCPUs (AMD EPYC).", "Our DFT code, r²SCAN DFPT Γ-point phonons, permittivity and Born charges with their ground state (8 atoms, 200 k-points, 4,320-point k-mesh for the field's response in a reduced basis): 29 min on 32 vCPUs (Intel Xeon)."]}}